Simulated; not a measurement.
{"formula": "Sr3Rh2Bi4", "space_group": "C2/m", "property": "optical response and colour of a metal", "method": {"name": "r²SCAN+rVV10", "program": "dft", "known_error": "In our tests on 21 metals, its reflectance near 633 nm missed the measured one by 4 percentage points in the median, but by 19 to 28 in copper, TiN and AuAl₂, and in an earlier test by 38 in VN."}, "notes": ["The spectrum is that of independent particles, without local fields or spin–orbit coupling. The free electrons' damping isn't calculated, but taken as 0.1 eV. The transitions between bands are smeared by 0.1 eV, and their lifetimes, which would smooth peaks and dips, are left out.", "A reflectance is a flat surface's at normal incidence, and the colour is that of its mirror reflection in daylight. They and ε are means over polarisations. The film is free-standing and has that mean ε, and the sunlight is AM1.5G. The sphere is far smaller than the wavelength, and a value for a range is a mean over photon energy.", "The lowest plasmon is taken as the first energy at which ε₁ rises through zero with an ε₂ under 2, or under 5 if that zero is sharp. The strongest peak of energy loss can lie far higher. Over 8 eV ε₁ often grazes zero, so the plasmon can be many eV wide, and another zero could have counted. Its energy hasn't been tested against measurement."], "structure": {"cell": {"a": 11.974, "b": 4.792, "c": 9.334, "beta": 105.17}, "sites": [["Sr", "2a", 0, 0, 0], ["Sr", "4i", 0.3785, 0, 0.307], ["Rh", "4i", 0.2973, 0, 0.6028], ["Bi", "4i", 0.0978, 0, 0.3868], ["Bi", "4i", 0.2941, 0, 0.9013]], "relaxed_in": "r²SCAN+rVV10", "starting_structure": "a calculated one from the Alexandria database"}, "values": {"unscreened_plasma_energy_of_free_electrons_eV": 2.35, "least_unscreened_plasma_energy_over_polarisations_eV": 1.21, "polarisation_of_plasmon_and_onset": "in the direction in which the crystal conducts best", "lowest_plasmon_eV": 11.16, "interband_onset_eV": null, "reflectance_percent": {"450 nm": 40, "550 nm": 46, "633 nm": 49, "650 nm": 49}, "permittivity_at_633_nm": {"ε1": 1.0, "ε2": 13}, "interband_ε2": {"0.5 eV": 34, "0.75 eV": 33, "1 eV": 29, "1.25 eV": 24, "1.5 eV": 19, "2 eV": 13, "3 eV": 11, "5 eV": 7.1}, "colour_CIELAB": {"L*": 74, "a*": 1, "b*": 6, "C*": 6}, "sunlight_absorbed_by_an_opaque_piece_percent": 50, "daylight_through_a_10_nm_film_percent": 37, "width_of_hyperbolic_range_eV": 0.0, "absorption_of_a_small_sphere_in_water_um2_per_um3": {"400 to 700 nm": 18, "700 to 1350 nm": 5.7}, "mean_interband_ε2_from_800_to_2500_nm": 28}, "ground_state": {"method": "r²SCAN+rVV10", "program": "dft", "energy_above_hull_meV_per_atom": 42, "magnetic_order": "none"}, "notes_on_the_results": {"notes": ["The free electrons' plasma energy is 2.35 eV (3.2 along b, 2.2 at 31° from c and 1.2 at 46° from a). The plasmon is given for light polarised in the direction in which the crystal conducts best. That polarisation's ε₁ first rises through zero at 0.61 eV, but with an ε₂ of 33 that is too damped to count as a plasmon. The lowest zero that is sharp, or has little loss, is the plasmon at 11.16 eV.", "For light polarised in the direction in which the crystal conducts best, the ε₂ of the transitions between bands is already over 1 at 0.3 eV, the lowest energy that is looked at, so no onset is given. A clear window, in which it stays under 1 just above the plasmon, is looked for only where the plasmon lies under 5 eV.", "At 633 nm, by axis, ε is −6.8 + 14i at 19° from c, 0.11 + 17i along b and 9.7 + 9.1i at 34° from a. Depending on the polarisation, the reflectance runs from 36 to 60%, a contrast of 24 points.", "The absorption of a small sphere of it in water has no strong, clear peak between 0.5 and 5 eV, but rises to 66 μm² per μm³ by 5 eV. The sphere's plasmon needs ε₁ near −3.5 and a small ε₂.", "From 0.95 eV to 2.77 eV, ε₁ is negative for one polarisation and positive for another, and that is the widest of several such stretches. But to count as hyperbolic it has to be larger in size than ε₂ in both, and no such range is 0.05 eV wide. Within that stretch it comes nearest at 1.60 eV, where ε is −13 + 21i at 18° from c and 6.3 + 9.8i at 33° from a."]}, "run_times": {"this_property": ["r²SCAN+rVV10 single point with independent-particle optics (9 atoms, 240 k-points, 159 bands, k·p interpolation between the k-points): 50 s on 16 vCPUs (AMD EPYC)."]}}